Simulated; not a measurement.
{"property": "binding of a point defect to a dislocation", "host": "SiC", "host_structure": "4H", "dislocation": "basal 90° Shockley partial", "burgers_vector": "1/3⟨1-100⟩, 1.78 Å long", "line": "⟨11-20⟩", "glide_plane": "(0001)", "core": "Si core", "form": "glide set, with the single-period reconstruction, which in r²SCAN lies 0.08 eV/Å above the lowest form found", "defect": "Mo in place of Si", "series": ["Substitutes for Si, and its vacancy, at the basal 90° Shockley partial (Si core; single period) in 4H-SiC, by defect", "Mo in place of Si at the dislocations of 4H-SiC, by dislocation"], "definition": "The defect's energy in the perfect crystal less that at its best place found at the core, each over the same cell without it, so that a positive value means attraction. The defect is defined by the atoms added and removed, and may take any shape. The main value has the Fermi level at the middle of each method's own gap, and on each side the charge that HSE06 makes stable there, among those found. The cores' own bands keep their filling.", "cell": "A periodic cell of 896 atoms, 12.3 Å long along the line, has two straight dislocations of opposite sign, joined by a ribbon of single Shockley stacking fault. Each lies 19 Å from the nearest other, and the cell was strained to cancel its mean stress, except along the line. The two cores are chemically unlike. One dislocation takes the defect.", "method": "Plane-wave PAW DFT in our DFT code, at 0 K, with no vibrations or spin–orbit coupling. Every run has a cutoff of 330 eV (the middle of its fade, and below the program's default for many elements) and Gaussian smearing of 0.01 eV. r²SCAN relaxed the structures, at its own lattice. The values in HSE06 and a dielectric-dependent r²SCAN hybrid (15.1% exact exchange, which is 1/ε∞ in r²SCAN) are single points on those. Each supercell's energy follows our DFT code's search for lower electronic states, magnetic ones included. The reference is a perfect supercell of 896 atoms with the same length along the line. Forces are under 0.02 eV/Å, at the k-point (¼, ¼, ¼). Charged cells have Kumagai and Oba's correction, with r²SCAN's static permittivity (a mean of 10.0), and the two cells are aligned by the potential at the atoms farthest from the cores. A charge counts only where our own test finds its carriers bound to the defect, and not spread through the cell or along a core. A carrier that only a hybrid's own relaxation would trap is missed.", "search": "At the core the learned potential PET-MAD made 57 relaxations, from unlike sites and from random leaps. At each charge of the main search another learned potential relaxed 34 starts. DFT relaxed 20 structures: the lowest of those and some sites picked for their strain or bonding, and at other charges its own lowest. The perfect crystal was searched likewise, with 13 in DFT.", "known_errors": "This kind of calculation missed its small check against measurements. In Si, r²SCAN binds neutral O 44% and neutral B 90% more strongly than measured, and neutral Au 53% more weakly, though measurements average over sites. A weaker check of sites, mostly against images of nitride alloys, passed with 9 of 10: in eight cases in GaN, AlN and diamond (four from one experiment) r²SCAN puts the solute on the observed side of the core, as its size alone would, and in GaN it picks the dislocation that gathers more Al, but not the one that gathers more Mg. Binding energies in other hosts, and the charge levels, are unchecked. In 15 repeats, a cell with 1.8 times the atoms changed r²SCAN's binding by 0.025 eV (3%) on average, and by up to 0.08 eV (20%) for a charged dopant in GaAs. In 5, a longer line changed it by 0.016 eV (1%) on average. In 29 random cases, two searches from different seeds, one twice as wide and neither with exchanges of atoms, gave main values within 0.05 eV in 25. For a vacancy and an interstitial in SiC they differed by 0.6 and 0.7 eV (19 and 66%). In 6 cases the energy at some charge differed by over 0.1 eV, so the other charges and the levels are less sure. On 67 bindings in 14 semiconductors, r²SCAN in VASP differed by 0.024 eV (2%) on average, and at most by 0.18 eV (43%), for Cu in InP. That leaves out five in which VASP ended in another spin state, and those in which it gave no value. In 58 tests of r²SCAN, PBEsol and RPBE on small cells, these settings gave forces within 0.5% of those at 600 eV with the default cores.", "charge": {"at_the_core": 0, "in_the_perfect_crystal": 0}, "binding_energy_eV": {"r²SCAN": 1.13, "HSE06": 1.06, "dielectric-dependent r²SCAN hybrid": 1.05}, "by_charge": {"+2": {"r²SCAN at the core": "3 C at 1.93–1.99 Å, 0.0 μB, but not stable while the clean core is neutral, so the core itself may hold these carriers", "r²SCAN in the perfect crystal": "4 C at 1.96 Å, 0.0 μB"}, "+1": {"r²SCAN at the core": "3 C at 1.95–2.02 Å, 1.0 μB", "r²SCAN in the perfect crystal": "4 C at 1.98–2.01 Å, 1.0 μB", "binding_eV": {"r²SCAN": 1.29, "HSE06": 1.24}}, "0": {"r²SCAN at the core": "3 C at 2.00–2.04 Å, 2.0 μB", "r²SCAN in the perfect crystal": "4 C at 2.03–2.07 Å, 2.0 μB", "binding_eV": {"r²SCAN": 1.13, "HSE06": 1.06}}, "−1": {"r²SCAN at the core": "3 C at 2.00–2.02 Å, 1.0 μB", "r²SCAN in the perfect crystal": "4 C at 2.05–2.09 Å, 3.0 μB, and metastable, as freeing carriers to a band gains 0.10 eV"}, "−2": {"r²SCAN at the core": "5 C + 2 Si at 2.15–2.60 Å, 0.0 μB, but not stable while the clean core is neutral, so the core itself may hold these carriers", "r²SCAN in the perfect crystal": "4 C at 2.05–2.29 Å, 0.0 μB, and metastable, as freeing carriers to a band gains 0.68 eV"}}, "charge_levels": {"about": "Transitions between the charges that count, in eV above the perfect crystal's valence edge, so with no shallow, hydrogen-like ones. HSE06 has only the charges that r²SCAN makes stable in or near its gap, at the core or in the crystal. The core's are given only within the window in which the clean core stays neutral, as judged by the clean array's bands and by opening a bond to trap two carriers.", "r²SCAN": {"crystal's_gap": 2.61, "in_the_perfect_crystal": {"+2/+1": 0.33, "+1/0": 0.88}, "window": [0.51, 2.07], "at_the_core": {"+1/0": 1.04, "0/−1": 1.86}, "binding_eV_with_the_Fermi_level_at_the_window's_ends": [1.29, 1.34]}, "HSE06": {"crystal's_gap": 3.14, "in_the_perfect_crystal": {"+2/+1": 0.54, "+1/0": 1.19, "0/−1": 3.08}, "window": [0.76, 2.61], "at_the_core": {"+1/0": 1.37, "0/−1": 2.35}, "binding_eV_with_the_Fermi_level_at_the_window's_ends": [1.24, 1.31]}}, "structures_in_r²SCAN": {"about": "Of the main states. Atoms are given in Å from the guest, with z along the line, and at the core y normal to (0001). The crystal's nearest neighbours are 1.89 Å apart. A Löwdin charge depends on its basis, and suits only a comparison of the two places.", "clean_core": {"period_ang": 3.08, "in_6.16_ang_of_line": {"rings_of_3_4_5_or_7_atoms": {"5": 2, "7": 6}, "atoms_without_their_four_usual_neighbours": {"Si bonded to 3 C and 1 Si": 4}}, "shortest_and_longest_bonds_ang": {"Si–C": [1.84, 2.02], "Si–Si": [2.39, 2.39]}, "least_and_greatest_bond_angle_deg": [95, 134]}, "at_the_core": {"ang_from_the_core's_middle": 1.2, "side": "the extra half-plane's (compressed)", "clean_site's_Voronoi_volume_percent_over_the_crystal's": 10.5, "clean_site's_neighbours": {"C": 3, "Si": 1}, "electron's_potential_energy_at_the_clean_site_over_the_far_atoms'_eV": 0.27, "nearest_atoms": "3 C at 2.00–2.04 Å", "ang_off_its_site": 0.19, "host_atoms_that_moved_over_0.3_bonds": 0, "Lowdin_charge_e": 0.8, "moment_added_to_the_cell_muB": 2.0, "guest's_Hirshfeld_moment_muB": 1.4, "atoms": ["Mo 0.00 0.00 0.00", "C 0.76 -0.67 -1.72", "C 0.88 -0.70 1.68", "C 0.17 2.03 0.13", "Si -2.25 0.10 -1.19", "Si -2.17 0.13 1.93", "Si 0.36 -2.50 -1.46", "Si 2.55 -0.02 -1.48", "Si -0.68 2.58 -1.41", "Si 0.03 0.13 3.05", "Si 0.40 -2.51 1.70", "C -2.98 -0.64 0.37", "C -0.65 -3.00 0.15", "Si 2.62 -0.04 1.61", "Si -0.68 2.61 1.69", "Si 1.94 2.53 0.12", "Si -0.04 0.12 -3.22", "C -2.41 1.96 -1.33"]}, "in_the_perfect_crystal": {"nearest_atoms": "4 C at 2.03–2.07 Å", "ang_off_its_site": 0.09, "host_atoms_that_moved_over_0.3_bonds": 0, "Lowdin_charge_e": 0.96, "moment_added_to_the_cell_muB": 2.0, "guest's_Hirshfeld_moment_muB": 1.46, "relaxation_volume_from_the_cell's_pressure_ang3": 7.7, "atoms": ["Mo 0.00 0.00 0.00", "C 0.98 -0.59 -1.68", "C 0.98 -0.59 1.68", "C -1.95 -0.59 0.00", "C 0.00 2.07 0.00", "C 0.00 -3.02 0.00", "Si -1.82 -2.45 0.00", "Si 0.91 -2.45 -1.57", "Si 0.91 -2.45 1.58", "Si 0.00 0.09 -3.11", "Si 0.00 0.09 3.12", "Si -2.71 0.09 -1.56", "Si -2.71 0.09 1.56", "Si 2.71 0.09 -1.56", "Si 2.71 0.09 1.56", "Si -0.89 2.62 -1.55", "Si -0.89 2.62 1.55", "Si 1.79 2.62 0.00"]}}, "run_times": ["r²SCAN relaxation of the host alone in the dipole's cell, with a search for lower electronic states, in our DFT code (896 atoms): 529 s on 32 vCPUs (AMD EPYC).", "a search of a defect's sites and shapes, with the learned potential PET-MAD, 2 runs (896 atoms): 214 to 407 s each on 16 vCPUs (AMD EPYC, Intel Xeon).", "r²SCAN relaxation of the defect in the dipole's cell, with a search for lower electronic states, in our DFT code, 20 runs (896 atoms): 57 to 316 s each on one H100.", "relaxations with a learned potential, and not DFT, 10 runs (896 atoms): 7 to 14 s each on one shared H100.", "HSE06 single point of the defect in the dipole's cell, with a search for lower electronic states, in our DFT code, 5 runs (896 atoms): 92 to 306 s each on one H100.", "HSE06 single point of the host alone in the dipole's cell, with a search for lower electronic states, in our DFT code (896 atoms): 61 s on one H200.", "r²SCAN relaxation of carriers that the clean core traps, in the dipole's cell, with a search for lower electronic states, in our DFT code, 2 runs (896 atoms): 951 to 1,239 s each on 32 vCPUs (AMD EPYC).", "HSE06 single point of carriers that the clean core traps, in the dipole's cell, with a search for lower electronic states, in our DFT code (896 atoms): 58 s on one H100.", "dielectric-dependent r²SCAN hybrid single point of the defect in the dipole's cell, with a search for lower electronic states, in our DFT code (896 atoms): 159 s on one H100.", "dielectric-dependent r²SCAN hybrid single point of the host alone in the dipole's cell, with a search for lower electronic states, in our DFT code (896 atoms): 83 s on one H100.", "r²SCAN relaxation of the host alone in the perfect supercell, with a search for lower electronic states, in our DFT code (896 atoms): 455 s on 32 vCPUs (AMD EPYC).", "r²SCAN relaxation of the defect in the perfect supercell, with a search for lower electronic states, in our DFT code, 13 runs (896 atoms): 842 to 5,168 s each on 32 vCPUs (AMD EPYC).", "HSE06 single point of the defect in the perfect supercell, with a search for lower electronic states, in our DFT code, 3 runs (896 atoms): 71 to 145 s each on one H100.", "HSE06 single point of the host alone in the perfect supercell, with a search for lower electronic states, in our DFT code (896 atoms): 61 s on one H200.", "HSE06 single point of the defect in the perfect supercell, with a search for lower electronic states, in our DFT code (896 atoms): 161 s on one H200.", "dielectric-dependent r²SCAN hybrid single point of the defect in the perfect supercell, with a search for lower electronic states, in our DFT code (896 atoms): 93 s on one H100.", "dielectric-dependent r²SCAN hybrid single point of the host alone in the perfect supercell, with a search for lower electronic states, in our DFT code (896 atoms): 88 s on one H100."]}